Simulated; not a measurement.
{"formula": "C12H8AgN3O3S", "space_group": "P-1", "property": "band gap under pressure", "method": {"name": "r²SCAN+rVV10, from cells of slightly less and more volume with the shape and atoms relaxed, at 0 K", "program": "dft", "known_error": "In our tests of r²SCAN on nine mostly stiff crystals without moments, the gap's dE/d ln V was on average 1.0 eV from the measured one and its dE/dP 7 meV per GPa, though a soft crystal's error per GPa can be many times that."}, "notes": ["Its molecules, chains or layers are only weakly bound to one another, so the modulus, and any slope per GPa, is rough.", "The remaining notes are on the crystal's structure and ground state.", "r²SCAN+rVV10 puts Cu's and Ag's filled d levels too high, so such a compound's gap is typically 0.6 to 1.1 eV too narrow, and can close."], "structure": {"cell": {"a": 8.37, "b": 8.78, "c": 9.362, "alpha": 102.97, "beta": 113.65, "gamma": 101.59}, "sites": [["Ag", "2i", 0.17, 0.3468, 0.3688], ["C", "2i", 0.0653, 0.8172, 0.0141], ["C", "2i", 0.1073, 0.8194, 0.1764], ["C", "2i", 0.1759, 0.3935, 0.0445], ["C", "2i", 0.181, 0.9348, 0.9884], ["C", "2i", 0.2605, 0.9387, 0.3144], ["C", "2i", 0.3198, 0.2205, 0.6667], ["C", "2i", 0.3325, 0.0538, 0.126], ["C", "2i", 0.3517, 0.5275, 0.1399], ["C", "2i", 0.3711, 0.0567, 0.2872], ["C", "2i", 0.3982, 0.6524, 0.0792], ["C", "2i", 0.4366, 0.2199, 0.8214], ["C", "2i", 0.4809, 0.5333, 0.2941], ["O", "2i", 0.1079, 0.8182, 0.5679], ["O", "2i", 0.1432, 0.6201, 0.6691], ["O", "2i", 0.2487, 0.6566, 0.4969], ["N", "2i", 0.0945, 0.3054, 0.1077], ["N", "2i", 0.1671, 0.6985, 0.5785], ["N", "2i", 0.3592, 0.3435, 0.6112], ["H", "2i", 0.1484, 0.9306, 0.8625], ["H", "2i", 0.1899, 0.1219, 0.5858], ["H", "2i", 0.2893, 0.9379, 0.4375], ["H", "2i", 0.3048, 0.6509, 0.9578], ["H", "2i", 0.4237, 0.1487, 0.111], ["H", "2i", 0.3975, 0.1179, 0.8605], ["H", "2i", 0.4569, 0.4337, 0.3417], ["H", "2i", 0.4905, 0.1524, 0.3918], ["S", "2i", 0.0588, 0.3379, 0.83]], "relaxed_in": "r²SCAN+rVV10", "starting_structure": "a measured one from the Crystallography Open Database"}, "values": {"gap_slope_with_pressure_meV_per_GPa": -194, "gap_slope_with_log_volume_eV": 3.03, "least_direct_gap_slope_with_log_volume_eV": 2.68, "hydrostatic_bulk_modulus_GPa": 15.6}, "ground_state": {"method": "r²SCAN+rVV10", "program": "dft", "energy_above_hull_meV_per_atom": 382, "band_gap_eV": 2.13, "magnetic_order": "none"}, "notes_on_the_results": {"notes": ["With 2% less and more volume (steps of 0.02 in ln V), and the shape and atoms relaxed, the pressure changes by +0.34 and −0.28 GPa, which is a bulk modulus of 15.6 GPa. Each 1% of volume changes a by 0.51%, b by 0.46% and c by 0.19%, and the angles too.", "The r²SCAN+rVV10 gap changes by −62 meV when squeezed and by +59 meV when stretched, so dE/d ln V is 3.03 eV and dE/dP is −193.6 meV per GPa.", "The least direct gap changes by −55 meV when squeezed and by +52 meV when stretched, so its dE/d ln V is 2.68 eV and its dE/dP is −171.4 meV per GPa.", "The remaining notes are on the crystal's structure and ground state.", "Its volume ends 5% smaller than in the measured structure from which it began. The calculation leaves out thermal and zero-point expansion."]}, "run_times": {"this_property": ["r²SCAN+rVV10 relaxation in a fixed cell, 11 runs (56 atoms, 80 k-points): from 39 s (1 step) to 2.2 min (9 steps) on 16 vCPUs (AMD EPYC), summing to 16 min.", "r²SCAN+rVV10 single point with band energies, 3 runs (56 atoms, 18 k-points): from 26 s (bands at 63 k-points) to 30 s (bands at 66 k-points) on 16 vCPUs (AMD EPYC), summing to 84 s.", "Together these used 4.5 vCPU-hours."]}}